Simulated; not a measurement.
{"formula": "SrPd2Al", "space_group": "P6_3/mmc", "property": "plasma frequency and Fermi velocity", "method": {"name": "r²SCAN", "program": "The DFT code and BoltzTraP2 26.3.1", "known_error": "In our tests on 28 metals, its plasma frequencies missed the measured ones by 13% in the median and were mostly too high, most of all in the magnets Fe and FeSn, at 1.7 and 2.6 times the measured."}, "notes": ["BoltzTraP2 interpolated the bands from 1521 irreducible k-points. The sums over the Fermi surface are at 300 K, without spin–orbit coupling. The plasma frequency is Drude's, unscreened. All electrons are taken to have one mean free path λ, which isn't calculated. Correlations that make electrons heavier are left out."], "values": {"plasma_frequency_eV": 5.56, "rms_fermi_velocity_1e5_m_per_s": 7.68, "resistivity_times_mean_free_path_1e-16_ohm_m2": 12.9, "lowest_plasma_frequency_eV": 3.39, "highest_plasma_frequency_eV": 6.37, "resistivity_times_mean_free_path_along_best_axis_1e-16_ohm_m2": 10.2, "resistivity_times_mean_free_path_along_worst_axis_1e-16_ohm_m2": 26.5}, "structure": {"cell": {"a": 4.347, "c": 10.746}, "sites": [["Sr", "2c", "1/3", "2/3", 0.25], ["Pd", "4f", "1/3", "2/3", 0.5517], ["Al", "2a", 0, 0, 0]], "relaxed_in": "r²SCAN", "starting_structure": "a calculated one from the Alexandria database"}, "ground_state": {"method": "r²SCAN", "program": "dft", "energy_above_hull_meV_per_atom": 23, "magnetic_order": "none"}, "notes_on_the_results": {"notes": ["The plasma frequency is 6.37 eV in the ab plane and 3.39 along c, with a root mean square of 5.56. On their own k-mesh, these sums have 0.44 states per eV and atom at the Fermi level.", "The resistivity times λ is 10.2 × 10⁻¹⁶ Ω m² in the ab plane and 26.5 along c, with a harmonic mean of 12.9.", "The remaining notes are on the crystal's structure and ground state.", "Another structure of this formula, one from Alexandria in space group Pmmn, lies 13 meV per atom below the crystal."]}, "run_times": {"this_property": ["r²SCAN single point with band energies, 2 runs (8 atoms, 324 k-points): 22 s (bands at 48 k-points) and 32 s (bands at 108 k-points) on 4 vCPUs (Intel Xeon).", "r²SCAN single point with band energies, 8 runs (8 atoms, 324 k-points): from 5 s (bands at 240 k-points) to 15 s (bands at 320 k-points) on 16 vCPUs, summing to 69 s.", "BoltzTraP2, band interpolation and Boltzmann transport, 5 runs (8 atoms): from 10 s (5 bands, 48 irreducible k-points) to 28 s (5 bands, 1,521 irreducible k-points) on 4 vCPUs (AMD EPYC), summing to 71 s.", "Together these used 27 vCPU-minutes."]}}